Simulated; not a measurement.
{"material": "Pnma PtGe(011) on Pnma PdSi(011)", "family": "joints between two conductors", "design": {"substrate": "PdSi", "film": "PtGe", "fit": 1}, "method": "One abrupt interface between two stoichiometric slabs in vacuum, at 0 K, with the film strained to the substrate. Indices are on the axes of each space group's standard setting. Each crystal was relaxed beforehand in r²SCAN+rVV10 in VASP. The learned potential PET-MAD ranked its faces and endings, and with D3 chose the arrangement, and but for magnetic metals and some other magnets set the film's thinning and inner displacements and each slab's far face, which DFT holds as they are. r²SCAN+rVV10 in our DFT code (PAW, 480 eV, dipole correction) relaxed up to 6 Å on each side of the interface, and the same atoms of each slab alone, for up to three pairs of endings. The values are those of the pair with the highest work of separation less the cost of its two cuts, which is the potential's less what the bare slabs gain in DFT.", "check_against_measurements": {"summary": "The works were compared with published values for 30 pairs. The 6 pairs of solid elements, whose values rest on estimated surface energies, were 0.27 J/m² off (root mean square), but the 24 of a metal on a carbide, nitride or boride, mostly measured as liquid drops and then raised by 28% (the median by which the solid metals' calculated surface energies exceed their liquids' measured surface tensions), were 1.3 J/m² too high on average, and their differences hardly beat predicting none (1.15 against 1.26 J/m²). The work functions of 41 faces, nearly all of elements, were 0.31 eV off, and 0.11 eV too low on average. Works between other compounds, and the distance, are unchecked. About a fifth of the library was added after this comparison: most of its magnets, ordered alloys and semimetals, every crystal of over 24 atoms, and those with Pr, Nd or a noble gas.", "properties": {"work of separation": {"bar": "missed, with an error in a change of 1.18 J/m², against a bar of 0.45 and 1.44 for predicting no change", "least_change_taken_as_resolved": "1.45 J/m²"}, "contact potential": {"bar": "missed, with an error in a change of 0.41 eV, against a bar of 0.30 and 0.82 for predicting no change", "least_change_taken_as_resolved": "0.45 eV"}}}, "warnings": ["Nothing tests whether the two crystals would react, or whether this interface could be grown. Other faces, endings or oxygen contents can give very different values."], "substrate": {"formula": "PdSi", "space_group": "Pnma", "lattice_lengths_A": [5.599, 3.411, 6.148], "face": "(011)", "cells_in_the_ending": 1, "outer_planes_before_relaxing": "Si₂, Pd₂ at 0.8 Å, Pd₂ at 1.1 Å, Si₂ at 1.9 Å", "bare_work_function_eV": 4.85}, "film": {"formula": "PtGe", "space_group": "Pnma", "lattice_lengths_A": [5.757, 3.713, 6.092], "face": "(011)", "cells_in_the_ending": 1, "outer_planes_before_relaxing": "Ge₂, Pt₂ at 0.9 Å, Pt₂ at 1.3 Å, Ge₂ at 2.1 Å", "note": "The lattice lengths are the unstrained crystal's, and the bare levels the strained film's.", "bare_work_function_eV": 4.91}, "fit": "1 cell of PtGe(011) on 1 of PdSi(011), with [100] along [100], in 39.4 Å² and 64 atoms; the film is strained by −1.4% and −2.7% in the plane and +2.6% along its normal", "values": {"work_of_separation_J_per_m2": 2.74, "shortest_distance_across_A": 2.46, "contact_potential_eV": 0.05}, "standard_errors": {}, "definitions": {"work_of_separation_J_per_m2": "The energy to part the interface into two relaxed slabs, with the film still strained.", "shortest_distance_across_A": "The shortest distance between an atom of the substrate and one of the film.", "contact_potential_eV": "The film's work function less the substrate's, on the bare faces that join."}, "search": ["the learned potential PET-MAD, with D3's dispersion, relaxed 32 placings, and has a work of separation of 2.85 J/m² for this one", "PdSi ends, before relaxing and in one cell of its face, in Si₂, Pd₂ at 0.8 Å, Pd₂ at 1.1 Å, Si₂ at 1.9 Å", "PtGe ends, before relaxing and in one cell of its face, in Ge₂, Pt₂ at 0.9 Å, Pt₂ at 1.3 Å, Ge₂ at 2.1 Å"], "other_endings": [], "bonding": "shortest distance across 2.46 Å (Pt–Si, the film's atom first); contacts within 1.17 times their covalent radii and 0.7 Å of both atoms' shortest: Pt–Si 10.2 per nm² at 2.46–2.55 Å, Ge–Pd 10.2 per nm² at 2.50–2.63 Å, Pt–Pd 5.1 per nm² at 2.93 Å", "structure": {"cell_A": [[5.599, 0.0, 0.0], [0.0, 7.031, 0.0], [0.0, 0.0, 38.4]], "symbols": "Si Si Pd Pd Pd Pd Si Si Si Si Pd Pd Pd Pd Si Si Si Si Pd Pd Pd Pd Si Si Si Si Pd Pd Pd Pd Si Si Ge Ge Pt Pt Pt Pt Ge Ge Ge Ge Pt Pt Pt Pt Ge Ge Ge Ge Pt Pt Pt Pt Ge Ge Ge Ge Pt Pt Pt Pt Ge Ge", "substrate_atoms": 32, "positions_from_the_learned_potential_A": [[1.86, 0.62, 7.47], [0.95, 4.14, 7.47], [2.8, 2.75, 8.22], [0.0, 6.27, 8.21], [2.73, 5.57, 8.5], [0.07, 2.05, 8.5], [3.8, 0.63, 9.09], [4.6, 4.15, 9.1], [1.81, 2.1, 10.28], [0.99, 5.61, 10.28], [2.83, 4.21, 11.05], [5.57, 0.69, 11.05], [2.79, 0.05, 11.35], [0.01, 3.56, 11.35], [3.77, 2.15, 12.13], [4.63, 5.67, 12.13], [1.83, 3.7, 13.2], [0.97, 0.18, 13.2], [2.82, 5.82, 13.97], [5.58, 2.3, 13.97], [2.78, 1.64, 14.31], [0.02, 5.16, 14.31], [3.76, 3.76, 15.05], [4.63, 0.24, 15.05], [1.83, 5.25, 16.15], [0.97, 1.73, 16.15], [2.83, 0.32, 16.85], [5.57, 3.84, 16.85], [2.81, 3.2, 17.22], [5.59, 6.72, 17.21], [3.8, 5.31, 18.1], [4.6, 1.79, 18.1], [4.66, 2.26, 30.93], [3.74, 5.78, 30.93], [2.79, 3.68, 29.94], [0.01, 0.17, 29.94], [2.85, 0.78, 29.74], [5.54, 4.29, 29.73], [1.04, 2.23, 28.84], [1.76, 5.74, 28.84], [4.5, 0.43, 27.75], [3.9, 3.94, 27.75], [2.75, 1.91, 26.8], [0.05, 5.42, 26.79], [2.82, 5.97, 26.48], [5.57, 2.45, 26.47], [1.04, 0.39, 25.51], [1.76, 3.9, 25.51], [4.56, 5.56, 24.52], [3.84, 2.05, 24.52], [2.77, 7.0, 23.61], [0.03, 3.48, 23.6], [2.83, 4.06, 23.2], [5.57, 0.54, 23.19], [1.03, 5.49, 22.27], [1.77, 1.97, 22.28], [4.57, 3.6, 21.3], [3.83, 0.09, 21.3], [2.79, 5.03, 20.34], [0.01, 1.51, 20.33], [2.85, 2.1, 19.93], [5.54, 5.62, 19.93], [1.01, 3.53, 19.11], [1.78, 0.02, 19.11]], "relaxed_positions_A": [[1.86, 0.62, 7.47], [0.95, 4.14, 7.47], [2.8, 2.75, 8.22], [0.0, 6.27, 8.21], [2.73, 5.57, 8.5], [0.07, 2.05, 8.5], [3.8, 0.63, 9.09], [4.6, 4.15, 9.1], [1.81, 2.1, 10.28], [0.99, 5.61, 10.28], [2.83, 4.21, 11.05], [5.57, 0.69, 11.05], [2.79, 0.05, 11.35], [0.01, 3.56, 11.35], [3.77, 2.15, 12.13], [4.63, 5.67, 12.13], [1.8, 3.7, 13.22], [1.0, 0.18, 13.21], [2.83, 5.79, 13.97], [5.57, 2.27, 13.97], [2.78, 1.65, 14.33], [0.02, 5.17, 14.33], [3.79, 3.75, 15.1], [4.61, 0.23, 15.09], [1.81, 5.31, 16.17], [0.99, 1.8, 16.17], [2.82, 0.38, 16.92], [5.57, 3.89, 16.92], [2.82, 3.28, 17.28], [5.58, 6.8, 17.28], [3.81, 5.37, 18.16], [4.59, 1.86, 18.16], [4.66, 2.25, 31.0], [3.74, 5.77, 31.01], [2.79, 3.68, 30.01], [0.01, 0.16, 30.01], [2.85, 0.77, 29.81], [5.54, 4.29, 29.8], [1.04, 2.22, 28.91], [1.76, 5.74, 28.91], [4.5, 0.42, 27.83], [3.9, 3.94, 27.83], [2.75, 1.9, 26.87], [0.05, 5.41, 26.86], [2.83, 5.96, 26.55], [5.57, 2.44, 26.55], [1.04, 0.38, 25.58], [1.76, 3.9, 25.59], [4.56, 5.55, 24.59], [3.84, 2.04, 24.59], [2.8, 7.0, 23.68], [-0.0, 3.48, 23.67], [2.79, 4.07, 23.26], [5.61, 0.56, 23.25], [1.02, 5.5, 22.34], [1.78, 1.99, 22.34], [4.57, 3.65, 21.36], [3.83, 0.14, 21.36], [2.81, 5.09, 20.39], [-0.01, 1.57, 20.39], [2.84, 2.17, 20.0], [5.56, 5.68, 19.99], [1.02, 3.6, 19.17], [1.78, 0.08, 19.17]], "largest_force_eV_per_A": 0.016}, "run_times": ["structure search with the learned potential PET-MAD and D3 (64 atoms): 177 s on 16 vCPUs (AMD EPYC).", "r²SCAN+rVV10 relaxation of a slab in our DFT code, 3 runs (32 to 64 atoms): 30 to 143 s each on 16 vCPUs (AMD EPYC, Intel Xeon).", "r²SCAN+rVV10 single point of a slab in our DFT code, 3 runs (32 to 64 atoms): 35 to 128 s each on 16 vCPUs (AMD EPYC, Intel Xeon)."]}